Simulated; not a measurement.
{"formula": "KRhBeH6", "space_group": "P312", "property": "effective masses", "method": {"name": "r²SCAN without spin–orbit coupling or phonons, as the bare bands' conductivity masses, averaged over each edge's carriers at 300 K", "program": "The DFT code and BoltzTraP2 26.3.1", "known_error": "We have no test on the edges of a gap that may lie between d levels, whose masses depend strongly on the functional."}, "notes": ["A carrier's mass is the harmonic mean over directions.", "The distance to the next band is the least at one k-point, among the states within 0.1 eV of the edge.", "Coordinates of k are in the reciprocal axes of the conventional cell.", "The remaining notes are on the crystal's structure and ground state.", "The gap in r²SCAN is typically 20 to 30% too narrow, by our tests."], "values": {"electron_mass_mₑ": 0.81, "electron_masses_by_direction_mₑ": {"in the ab plane": 0.64, "along c": 1.8}, "electron_density_of_states_mass_mₑ": 1.4, "effective_density_of_conduction_states_at_300_K_per_cm3": 4.2e+19, "conduction_bottom_at": "near k = (0.33, 0.33, 0.4)", "distance_to_the_next_conduction_band_eV": 2.25, "hole_mass_mₑ": 1.0, "hole_masses_by_direction_mₑ": {"in the ab plane": 0.75, "along c": 3.9}, "hole_density_of_states_mass_mₑ": 1.8, "effective_density_of_valence_states_at_300_K_per_cm3": 6e+19, "valence_top_at": "near k = (0, 0, 0.32)", "distance_to_the_next_valence_band_eV": 0.0}, "structure": {"cell": {"a": 4.336, "c": 5.767}, "sites": [["K", "1a", 0, 0, 0], ["Rh", "1d", "1/3", "2/3", 0.5], ["Be", "1f", "2/3", "1/3", 0.5], ["H", "6l", 0.0087, 0.3652, 0.3394]], "relaxed_in": "r²SCAN", "starting_structure": "a calculated one from the Alexandria database"}, "ground_state": {"method": "r²SCAN", "program": "dft", "energy_above_hull_meV_per_atom": 43, "magnetic_order": "none"}, "run_times": {"this_property": ["r²SCAN single point with band energies, 4 runs (9 atoms, 108 k-points): from 6 s (bands at 1 k-point) to 19 s (bands at 263 k-points) on 4 vCPUs (Intel Xeon), summing to 49 s.", "r²SCAN single point with band energies, 2 runs (9 atoms, 108 k-points, bands at 320 k-points): 3 s each on 16 vCPUs (AMD EPYC).", "BoltzTraP2, band interpolation and Boltzmann transport (9 atoms, 3 bands, 545 irreducible k-points): 9 s on 4 vCPUs (Intel Xeon).", "Together these used 5.5 vCPU-minutes."]}}